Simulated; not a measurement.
{"formula": "Fe5Al3", "space_group": "Cmmm", "property": "electric field gradients and quadrupole couplings", "method": {"name": "r²SCAN", "program": "dft", "known_error": "In our tests on 74 crystals, none a known magnet or with a U, 83 quadrupole couplings lay typically 10% from the measured ones, but small ones can be far off, and in four salts with nearly degenerate d orbitals Fe's Mössbauer splittings were mostly 1.6 to 3 times too large."}, "notes": ["The gradients are for atoms at rest. Vzz is the tensor's principal value of largest size. A coupling is the size of eQVzz/h, for the isotope's tabulated quadrupole moment Q (Stone, IAEA, INDC(NDS)-0833, 2021). A site's number counts its element's sites in the structure's order.", "The gradients are those of the magnetic state, whose order, uneven filling of the orbitals or slight distortion can give a site a gradient or an asymmetry that the structure's symmetry forbids. Where it makes a site's atoms differ, the largest is given. An NQR line leaves out the hyperfine field of that order, which would split it.", "The remaining notes are on the crystal's structure and ground state.", "r²SCAN puts the magnetic metals Cr, Fe and Co too low in energy beside many of their compounds, so one that has been made can seem unstable, most of all where that element is among its competing phases.", "r²SCAN can give a metal moments that are too large, or that the real one lacks, and can choose the wrong order."], "caution": "Some of these results are doubtful; see the notes after them.", "structure": {"cell": {"a": 5.395, "b": 8.638, "c": 4.305}, "sites": [["Fe", "2a", 0, 0, 0], ["Fe", "4e", 0.25, 0.25, 0], ["Fe", "4h", 0.2557, 0, 0.5], ["Al", "2b", 0.5, 0, 0], ["Al", "4j", 0, 0.2426, 0.5]], "relaxed_in": "r²SCAN", "starting_structure": "a calculated one from the Alexandria database"}, "values": {"sites": {"Fe1": {"Vzz_1e21_V_per_m2": 0.8, "asymmetry": 0.4}, "Fe2": {"Vzz_1e21_V_per_m2": -3.79, "asymmetry": 0.52}, "Fe3": {"Vzz_1e21_V_per_m2": -2.26, "asymmetry": 0.17}, "Al1": {"Vzz_1e21_V_per_m2": -0.94, "asymmetry": 0.6, "Vzz_axis": "along a (towards a neighbouring Fe)", "isotope": "27Al", "quadrupole_coupling_size_MHz": 3.32, "highest_NQR_line_MHz": 0.939}, "Al2": {"Vzz_1e21_V_per_m2": 0.54, "asymmetry": 0.31, "Vzz_axis": "along a (towards a neighbouring Al)", "isotope": "27Al", "quadrupole_coupling_size_MHz": 1.93, "highest_NQR_line_MHz": 0.568}}}, "ground_state": {"method": "r²SCAN", "program": "dft", "energy_above_hull_meV_per_atom": 82, "magnetic_order": "ferromagnetic"}, "notes_on_the_results": {"notes": ["By Löwdin's projections, Al1's p orbital along the axis of Vzz holds 0.99 electrons, and the two across it 0.85 each on average; Al2's p orbital along the axis of Vzz holds 0.80 electrons, and the two across it 0.94 each on average. These counts move charge from anions to cations, so they compare only between sites with like neighbours, and to about 0.03 electron. In our tests an imbalance of under 0.2 electron followed the gradient poorly.", "At Fe1, Fe2 and Fe3, a coarser mesh of k-points may change the gradient by up to a quarter, or by 0.04 × 10²¹ V/m² where it is small.", "The remaining notes are on the crystal's structure and ground state.", "Another structure of this formula, one built by analogy with a form of Ni₅Al₃, in space group Cmmm too, with much the same sites, lies 33 meV per atom below the crystal."]}, "run_times": {"this_property": ["r²SCAN single point with electric field gradients, 2 runs (8 atoms, spin-polarised): 1.7 min (4,096 k-points) and 1.8 min (1,944 k-points) on 16 vCPUs.", "r²SCAN single point (8 atoms, 960 k-points, spin-polarised): 36 s on 16 vCPUs (AMD EPYC).", "Together these used 64 vCPU-minutes."]}}